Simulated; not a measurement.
{"formula": "Ni3In", "space_group": "P6_3/mmc", "property": "magnetic ground state among collinear orders", "method": {"name": "r²SCAN", "program": "dft", "known_error": "On metals of V to Ni other than oxides and halides in our tests, it told rightly whether a magnet has a net moment or is an antiferromagnet in 82 of 96, made strong magnets' net moments 14% too large on average, and gave moments to 13 of 22 that have no magnetic order."}, "notes": ["The moments are spins alone, and a site's is that within a sphere whose radius is about 0.4 of its atom's shortest bond."], "caution": "Some of these results are doubtful; see the notes after them.", "values": {"magnetic_order": "antiferromagnetic", "kind_of_order_is_decided_in_this_method": true, "net_moment_μB_per_formula_unit": 0.0, "site_moments_μB": {"Ni": [0.43, -0.43, 0.38, -0.38]}, "list_of_orders": [{"order": "the ground state's order (spins opposed in none of the Ni–Ni pairs at 2.47 Å, none at 2.53 Å and 2/3 at 2.81 Å)", "energy_meV_per_magnetic_atom": -4.7}, {"order": "parallel spins", "energy_meV_per_magnetic_atom": 0}, {"order": "spins opposed in 2/3 of the Ni–Ni pairs at 2.47 Å, half at 2.53 Å and none at 2.81 Å (0.2 μB on Ni)", "energy_meV_per_magnetic_atom": 14.1}, {"order": "spins opposed in none of the Ni–Ni pairs at 2.47 Å, half at 2.53 Å and none at 2.81 Å (0.2 μB on Ni)", "energy_meV_per_magnetic_atom": 14.7}]}, "structure": {"cell": {"a": 5.298, "c": 4.176}, "sites": [["Ni", "6h", 0.844, 0.688, 0.25], ["In", "2c", "1/3", "2/3", 0.25]], "relaxed_in": "r²SCAN", "starting_structure": "a calculated one from the Materials Project"}, "ground_state": {"method": "r²SCAN", "program": "dft", "energy_above_hull_meV_per_atom": 51}, "notes_on_the_results": {"notes": ["By their coarse meshes of k-points, the list's energies can be several meV off.", "Spins are parallel out to 2.53 Å, and opposed in 2/3 of the Ni–Ni pairs at 2.82 Å and in none at 3.54 Å. DFT often gives a metal weak moments that the real one lacks, so this one's may not be real.", "This is the lowest state found from 12 collinear starts. The list's distances and energies, per Ni, are from rougher runs with fewer k-points, on the structure relaxed from parallel spins. With the two compared states relaxed and with the full k-points, this state lies 4.6 meV per Ni below parallel spins. The list leaves out the state without moments, which lies at +16.4.", "In its magnetic order, a distortion strains the crystal by up to 0.3% and shifts atoms by up to 0.01 Å, which is averaged out in the structure that is given."]}}